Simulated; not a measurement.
{"formula": "Y3Rh4Sn4", "space_group": "Immm", "property": "optical response and colour of a metal", "method": {"name": "r²SCAN", "program": "dft", "known_error": "In our tests on 21 metals, its reflectance near 633 nm missed the measured one by 4 percentage points in the median, but by 19 to 28 in copper, TiN and AuAl₂, and in an earlier test by 38 in VN."}, "notes": ["The spectrum is that of independent particles, without local fields or spin–orbit coupling. The free electrons' damping isn't calculated, but taken as 0.1 eV. The transitions between bands are smeared by 0.1 eV, and their lifetimes, which would smooth peaks and dips, are left out.", "A reflectance is a flat surface's at normal incidence, and the colour is that of its mirror reflection in daylight. They and ε are means over polarisations. The film is free-standing and has that mean ε, and the sunlight is AM1.5G. The sphere is far smaller than the wavelength, and a value for a range is a mean over photon energy. The dip is the lowest clear local minimum from 390 to 750 nm, and its place is only rough.", "The lowest plasmon is taken as the first energy at which ε₁ rises through zero with an ε₂ under 2, or under 5 if that zero is sharp. The strongest peak of energy loss can lie far higher. Over 8 eV ε₁ often grazes zero, so the plasmon can be many eV wide, and another zero could have counted. Its energy hasn't been tested against measurement."], "values": {"unscreened_plasma_energy_of_free_electrons_eV": 3.25, "least_unscreened_plasma_energy_over_polarisations_eV": 2.03, "polarisation_of_plasmon_and_onset": "along a", "lowest_plasmon_eV": 14.35, "interband_onset_eV": null, "reflectance_percent": {"450 nm": 38, "550 nm": 46, "633 nm": 51, "650 nm": 52}, "permittivity_at_633_nm": {"ε1": -1.3, "ε2": 14}, "dip_in_reflectance": {"wavelength_nm": 420, "reflectance_percent": 37}, "interband_ε2": {"0.5 eV": 59, "0.75 eV": 43, "1 eV": 41, "1.25 eV": 25, "1.5 eV": 18, "2 eV": 14, "3 eV": 10, "5 eV": 8.8}, "plasmonic_quality_−ε1/ε2_at_633_nm": 0.1, "colour_CIELAB": {"L*": 74, "a*": 1, "b*": 8, "C*": 8}, "sunlight_absorbed_by_an_opaque_piece_percent": 45, "daylight_through_a_10_nm_film_percent": 35, "width_of_hyperbolic_range_eV": 0.0, "absorption_of_a_small_sphere_in_water_um2_per_um3": {"400 to 700 nm": 20, "700 to 1350 nm": 6.4}, "mean_interband_ε2_from_800_to_2500_nm": 36}, "structure": {"cell": {"a": 3.832, "b": 4.599, "c": 26.834}, "sites": [["Y", "2a", 0, 0, 0], ["Y", "4j", 0.5, 0, 0.3542], ["Rh", "4i", 0, 0, 0.2571], ["Rh", "4j", 0.5, 0, 0.0962], ["Sn", "4i", 0, 0, 0.4474], ["Sn", "4j", 0.5, 0, 0.1928]], "relaxed_in": "r²SCAN", "starting_structure": "a guess, made by putting other elements into a known structure and scaling its cell"}, "ground_state": {"method": "r²SCAN", "program": "dft", "energy_above_hull_meV_per_atom": 147, "magnetic_order": "none"}, "notes_on_the_results": {"notes": ["The free electrons' plasma energy is 3.25 eV (4.3 along a, 3.0 along b and 2.0 along c). The plasmon is given for light polarised along a, where the crystal conducts best. That polarisation's ε₁ first rises through zero at 2.22 eV, but with an ε₂ of 8.9 that is too damped to count as a plasmon. The lowest zero that is sharp, or has little loss, is the plasmon at 14.35 eV.", "For light polarised along a, the ε₂ of the transitions between bands is already over 1 at 0.3 eV, the lowest energy that is looked at, so no onset is given. A clear window, in which it stays under 1 just above the plasmon, is looked for only where the plasmon lies under 5 eV.", "At 633 nm, by axis, ε is −3.6 + 9.2i along a, 1.4 + 17i along b and −1.9 + 16i along c. Depending on the polarisation, it reflects 51% along a, 49% along b and 52% along c, a contrast of 3 points.", "The absorption of a small sphere of it in water has no strong, clear peak between 0.5 and 5 eV, but rises to 54 μm² per μm³ by 5 eV. The sphere's plasmon needs ε₁ near −3.5 and a small ε₂.", "From 3.49 eV to 4.68 eV, ε₁ is negative for one polarisation and positive for another, and that is the widest of several such stretches. But to count as hyperbolic it has to be larger in size than ε₂ in both, and no such range is 0.05 eV wide. Within that stretch it comes nearest at 3.70 eV, where ε is −0.51 + 9.9i along a, 2.5 + 12i along b and −2.3 + 11i along c."]}, "run_times": {"this_property": ["r²SCAN single point with independent-particle optics (11 atoms, 288 k-points, 185 bands, k·p interpolation between the k-points): 4.0 min on 4 vCPUs (Intel Xeon)."]}}